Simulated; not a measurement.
{"formula": "AgCd2GaS4", "space_group": "Pmn2_1", "property": "relaxed structure and ground state", "method": {"name": "HSEsol", "program": "dft", "in_general": "The crystal is relaxed with density functional theory in a plane-wave PAW code, using HSEsol, a hybrid of PBEsol with a quarter of exact exchange at short range, with spin. DFT starts from a learned potential's guess (PET-MAD or PET-OMat) where that lies near the starting structure, and from the starting structure too where the guess goes far. A few collinear magnetic orders are tried wherever a moment survives, and the relaxation keeps the starting symmetry unless such an order lowers it. All this is at 0 K, for perfectly ordered crystals, without zero-point energy, spin–orbit coupling, a Hubbard U or long-range dispersion forces. Here r²SCAN relaxes each crystal first and searches its magnetic orders. HSEsol then relaxes it again on a coarser k-mesh, and its energy is corrected to the usual mesh by the change that r²SCAN shows between the two. In HSE06, where we tested it, that leaves an error of about 2 meV per atom in an insulator, and up to 20 in a metal. Where both functionals give a crystal no moments and a gap of over 0.15 eV, and r²SCAN shows that the coarser mesh displaces its structure, that is corrected in the same way.", "caveats": ["HSEsol keeps HSE06's screening length, which HSE06's authors chose partly by its agreement with 13 solids' measured band gaps, and this crystal may have been among them."]}, "structure": {"cell": {"a": 8.092, "b": 6.867, "c": 6.564}, "sites": [["Ag", "2a", 0, 0.159, 0], ["Cd", "4b", 0.2472, 0.3247, 0.4962], ["Ga", "2a", 0, 0.8234, 0.4999], ["S", "2a", 0, 0.1353, 0.615], ["S", "2a", 0, 0.8205, 0.1542], ["S", "4b", 0.2334, 0.6748, 0.6129]], "relaxed_in": "HSEsol", "starting_structure": "a measured one from the Crystallography Open Database", "before_relaxation": {"space_group": "Pmn2_1", "cell": {"a": 8.139, "b": 6.939, "c": 6.601}, "sites": [["Ag", "2a", 0, 0.161, 0], ["Cd", "4b", 0.2477, 0.3264, 0.4972], ["Ga", "2a", 0, 0.8257, 0.5002], ["S", "2a", 0, 0.1394, 0.6132], ["S", "2a", 0, 0.8222, 0.1461], ["S", "4b", 0.2357, 0.6725, 0.6132]]}}, "values": {"volume_Å3_per_atom": 22.8, "density_g_per_cm3": 4.83, "formation_energy_eV_per_atom": -0.702, "band_gap_eV": 2.16, "least_direct_gap_eV": 2.16, "magnetic_order": "none"}, "measured": ["Measured at an unlisted temperature: a = 8.139 Å, b = 6.939 Å and c = 6.601 Å (Pervukhina et al., Acta Crystallographica E, 2005; COD 2205826). The relaxed volume is 2.2% smaller. In the measured cell, the relaxed fractional coordinates put every atom within 0.05 Å of its measured place."], "notes_on_the_results": {"notes": ["Relaxed AgCd₂GaS₄: space group Pmn2_1, 16 atoms in the primitive cell, 22.80 Å³ per atom, 4.83 g/cm³", "Neighbours: Ag has 4 S (1 at 2.53, 1 at 2.54 and 2 at 2.55 Å) [AgS₄ tetrahedron, angles 107 to 116°]. Cd has 4 S at 2.50 to 2.53 Å [CdS₄ tetrahedron]. Ga has 4 S at 2.27 Å [GaS₄ tetrahedron]. S1 has 1 Ga at 2.27 Å, 2 Cd at 2.51 Å and 1 Ag at 2.53 Å. S2 has 1 Ga at 2.27 Å, 2 Cd at 2.50 Å and 1 Ag at 2.54 Å. S3 has 1 Ga at 2.27 Å, 2 Cd at 2.52 and 2.53 Å and 1 Ag at 2.55 Å. The shortest Ag–Cd distance is 3.90 Å and Cd–Ga 3.97 Å.", "Formation energy: −0.702 eV per atom, from fcc Ag (space group Fm-3m), hcp Cd (space group P6_3/mmc), α-Ga (space group Cmce) and orthorhombic S₈ (space group Fddd).", "Magnetism: no moments.", "r²SCAN had relaxed the crystal to 23.47 Å³ per atom.", "Band gap (HSEsol): 2.16 eV, direct, at Γ. On this structure r²SCAN's gap is 1.67 eV, and direct."]}, "run_times": {"this_calculation": ["r²SCAN single point, 4 runs (16 atoms): from 15 s (3×3×3 k-mesh) to 44 s (120 k-points) on 4 vCPUs, summing to 1.9 min.", "r²SCAN relaxation (16 atoms, 36 k-points, 4 steps): 7 s on 16 vCPUs (AMD EPYC).", "HSEsol relaxation (16 atoms, 3×3×3 k-mesh, 4 steps): 6.4 min on 16 vCPUs (Intel Xeon).", "r²SCAN single point with band energies (16 atoms, 36 k-points, bands at 66 k-points): 16 s on 16 vCPUs (AMD EPYC).", "r²SCAN single point with band energies (16 atoms, 36 k-points, bands at 4 k-points): 19 s on 4 vCPUs (AMD EPYC).", "HSEsol single point (16 atoms, 36 k-points): 68 s on 16 vCPUs (AMD EPYC).", "Together these used 2.3 vCPU-hours."]}}